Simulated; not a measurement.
{"formula": "Sc7Bi", "space_group": "Fm-3m", "property": "a calculation that gave no result", "of": {"calculation": "magnetocrystalline anisotropy", "settings": {"functional": "r2SCAN", "self-consistent": false}}, "method": {"name": "magnetocrystalline anisotropy, for the crystal as relaxed in r²SCAN", "program": "dft"}, "notes": ["The remaining notes are on the crystal's structure and ground state.", "r²SCAN can give a metal moments that are too large, or that the real one lacks, and can choose the wrong order."], "caution": "The crystal's structure or ground state is in some doubt; see the notes after the results.", "structure": {"cell": {"a": 9.231}, "sites": [["Sc", "4a", 0, 0, 0], ["Sc", "24d", 0, 0.25, 0.25], ["Bi", "4b", 0.5, 0.5, 0.5]], "relaxed_in": "r²SCAN", "starting_structure": "a calculated one from the Alexandria database"}, "ground_state": {"method": "r²SCAN", "program": "dft", "energy_above_hull_meV_per_atom": 107, "magnetic_order": "ferromagnetic", "kind_of_order_is_decided_in_this_method": false}, "notes_on_the_results": {"notes": ["No orbital moments are given, since the spins' response to spin–orbit coupling could not be solved. By its cubic symmetry the crystal has no anisotropy of second order.", "The remaining notes are on the crystal's structure and ground state.", "The magnetic order is undecided, since the lowest states are too close to rank with confidence."]}, "run_times": {"this_calculation": ["r²SCAN single point with force-theorem magnetic anisotropy, stopped by an error (8 atoms, 6×6×6 k-mesh, spin-polarised): 12 s on 16 vCPUs (Intel Xeon)."]}}